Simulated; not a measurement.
{"formula": "YCr4Al8", "space_group": "I4/mmm", "property": "orbital make-up of the electronic states", "method": {"name": "r²SCAN, with Löwdin's projections of the states", "program": "our DFT code", "known_error": "In our tests on 61 crystals, our DFT code and VASP agreed within 0.05 eV on a centre and 1 point on a share nine times in ten, but another choice of orbitals often changes a share by 10 to 60% of itself, and typically moves a centre by 0.1 eV, or by 0.3 for an early metal's d and 0.7 for a metal's p."}, "notes": ["Our DFT code projects the states on free atoms' orbitals, made orthogonal by Löwdin's method, and our own script averages over energy, so counts and shares are approximate.", "A shell's centre is the mean energy of the middle 80% of its filled states, over all its element's atoms, and its marks are the means around their 10% and 90% points. Its count includes its share of the bonds, so a formally empty shell has one too.", "Energies are from the Fermi level, and states are counted down to −17 eV. A shell may have gaps between its marks, so its centre is a mean and needn't be a level. Weight in a distant band can pull a mark far out, and the centre too.", "Densities of states are of both spins, and are converged to about 5%, except beside narrow peaks and in dips. Those at the Fermi level are averaged over about 0.1 eV, so beside a steep edge they take in its tail.", "The rest of the states lies in shells that aren't named, such as most elements' outer s, or in no orbital, as between the atoms. Most metals' empty p shells aren't projected on, so their neighbours' counts and shares take in part of that weight.", "The d shell of Y is wide enough to take in part of the neighbours' states, so its weight in the filled states and at the Fermi level can be too high.", "The remaining notes are on the crystal's structure and ground state.", "r²SCAN can give a metal moments that are too large, or that the real one lacks, and can choose the wrong order."], "values": {"filled_shells": {"Y 4d": {"electrons_per_atom": 2.2, "centre_eV": -2.42, "lower_mark_eV": -5.9, "upper_mark_eV": -0.6}, "Cr 3d": {"electrons_per_atom": 5.1, "centre_eV": -2.45, "lower_mark_eV": -4.3, "upper_mark_eV": -1.1}, "Al 3p": {"electrons_per_atom": 2.2, "centre_eV": -3.65, "lower_mark_eV": -7.6, "upper_mark_eV": -1.0}}, "states_at_the_fermi_level_per_eV_per_atom": 0.28, "mean_states_per_eV_per_atom_in_ranges_from_the_fermi_level": {"−1.5 to 0 eV": 0.4, "−0.3 to 0 eV": 0.24, "0 to 0.3 eV": 0.28, "0 to 1.5 eV": 0.66}, "shares_at_the_fermi_level_percent": {"Cr 3d": 45, "Al 3p": 31, "Y 4d": 12, "the rest": 13}, "states_at_the_fermi_level_per_eV_per_atom_of_its_element": {"Y 4d": 0.42, "Cr 3d": 0.4, "Al 3p": 0.14}}, "structure": {"cell": {"a": 9.014, "c": 5.19}, "sites": [["Y", "2a", 0, 0, 0], ["Cr", "8f", 0.25, 0.25, 0.25], ["Al", "8i", 0.3486, 0, 0], ["Al", "8j", 0.2742, 0.5, 0]], "relaxed_in": "r²SCAN", "starting_structure": "a calculated one from the Materials Project"}, "ground_state": {"method": "r²SCAN", "program": "our DFT code", "energy_above_hull_meV_per_atom": 0, "magnetic_order": "antiferromagnetic"}, "notes_on_the_results": {"notes": ["Within 1.5 eV of the Fermi level the density of states, per eV and atom and averaged over about 0.1 eV, is highest (1.03) at the upper end of that range. Within 1.5 eV of the Fermi level it is lowest (0.22) at −0.20 eV."]}, "run_times": {"this_property": ["Our DFT code, r²SCAN single point with density of states (26 atoms, 112 k-points, 832-point k-mesh for the density of states, spin-polarised): 86 s on 16 vCPUs (AMD EPYC)."]}}